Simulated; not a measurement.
{"formula": "Mn5Fe5Si6", "space_group": "Amm2", "property": "electric field gradients and quadrupole couplings", "method": {"name": "r²SCAN", "program": "dft", "known_error": "In our tests on 74 crystals, none a known magnet or with a U, 83 quadrupole couplings lay typically 10% from the measured ones, but small ones can be far off, and in four salts with nearly degenerate d orbitals Fe's Mössbauer splittings were mostly 1.6 to 3 times too large."}, "notes": ["The gradients are for atoms at rest. Vzz is the tensor's principal value of largest size. A coupling is the size of eQVzz/h, for the isotope's tabulated quadrupole moment Q (Stone, IAEA, INDC(NDS)-0833, 2021). A site's number counts its element's sites in the structure's order.", "The gradients are those of the magnetic state, whose order, uneven filling of the orbitals or slight distortion can give a site a gradient or an asymmetry that the structure's symmetry forbids. Where it makes a site's atoms differ, the largest is given. An NQR line leaves out the hyperfine field of that order, which would split it.", "The remaining notes are on the crystal's structure and ground state.", "r²SCAN puts the magnetic metals Cr, Fe and Co too low in energy beside many of their compounds, so one that has been made can seem unstable, most of all where that element is among its competing phases.", "r²SCAN can give a metal moments that are too large, or that the real one lacks, and can choose the wrong order."], "caution": "Some of these results are doubtful; see the notes after them.", "structure": {"cell": {"a": 4.691, "b": 11.799, "c": 6.949}, "sites": [["Mn", "2a", 0, 0, 0], ["Mn", "4d", 0, 0.1163, 0.362], ["Mn", "4e", 0.5, 0.1173, 0.1283], ["Fe", "2b", 0.5, 0, 0.4961], ["Fe", "8f", 0.2496, 0.1692, 0.748], ["Si", "2a", 0, 0, 0.6486], ["Si", "2b", 0.5, 0, 0.8394], ["Si", "4d", 0, 0.2015, 0.0441], ["Si", "4e", 0.5, 0.197, 0.4493]], "relaxed_in": "r²SCAN", "starting_structure": "a calculated one from the Materials Project"}, "values": {"sites": {"Mn1": {"Vzz_1e21_V_per_m2": 0.22, "asymmetry": 0.71, "Vzz_axis": "along a", "isotope": "55Mn", "quadrupole_coupling_size_MHz": 1.73, "highest_NQR_line_MHz": 0.48}, "Mn2": {"Vzz_1e21_V_per_m2": -0.92, "asymmetry": 0.8, "Vzz_axis": "at 37° to its shortest bond (to Si)", "isotope": "55Mn", "quadrupole_coupling_size_MHz": 7.31, "highest_NQR_line_MHz": 2.0}, "Mn3": {"Vzz_1e21_V_per_m2": 1.4, "asymmetry": 0.61, "Vzz_axis": "at 69° to its shortest bond (to Si)", "isotope": "55Mn", "quadrupole_coupling_size_MHz": 11.2, "highest_NQR_line_MHz": 3.16}, "Fe1": {"Vzz_1e21_V_per_m2": 4.41, "asymmetry": 0.07}, "Fe2": {"Vzz_1e21_V_per_m2": -2.95, "asymmetry": 0.36}, "Si1": {"Vzz_1e21_V_per_m2": 3.41, "asymmetry": 0.22}, "Si2": {"Vzz_1e21_V_per_m2": 3.0, "asymmetry": 0.44}, "Si3": {"Vzz_1e21_V_per_m2": 3.23, "asymmetry": 0.66}, "Si4": {"Vzz_1e21_V_per_m2": 3.07, "asymmetry": 0.64}}}, "ground_state": {"method": "r²SCAN", "program": "dft", "energy_above_hull_meV_per_atom": 10, "magnetic_order": "ferromagnetic"}, "notes_on_the_results": {"notes": ["At Mn1, a coarser mesh of k-points changes the gradient by 6%.", "By Löwdin's projections, Mn1's d orbitals hold 5.85 electrons, and dxy + dx²−y² − (dxz + dyz)/2 − dz² is −0.01, with z along the axis of Vzz; Mn2's d orbitals hold 5.81 electrons, and dxy + dx²−y² − (dxz + dyz)/2 − dz² is −0.01, with z along the axis of Vzz; Mn3's d orbitals hold 5.79 electrons, and dxy + dx²−y² − (dxz + dyz)/2 − dz² is +0.06, with z along the axis of Vzz. These counts move charge from anions to cations, so they compare only between sites with like neighbours, and to about 0.03 electron. A positive imbalance makes Vzz more positive, but uneven p orbitals, which aren't counted, often outweigh it.", "At Fe1, Fe2, Si1, Si2, Si3 and Si4, a coarser mesh of k-points may change the gradient by up to a quarter, or by 0.04 × 10²¹ V/m² where it is small.", "The remaining notes are on the crystal's structure and ground state.", "Learned potentials relaxed some other structures of this formula and put them higher, and DFT didn't calculate them, so one may still be lower."]}, "run_times": {"this_property": ["r²SCAN single point with electric field gradients, 2 runs (16 atoms, spin-polarised): 72 s (504 k-points) and 1.9 min (960 k-points) on 16 vCPUs (AMD EPYC).", "r²SCAN single point (16 atoms, 504 k-points, spin-polarised): 89 s on 16 vCPUs (AMD EPYC).", "Together these used 74 vCPU-minutes."]}}